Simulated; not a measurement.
{"formula": "Nb2CoIrSn2", "space_group": "Pm", "property": "effective masses", "method": {"name": "r²SCAN without spin–orbit coupling or phonons, as the bare bands' conductivity masses, averaged over each edge's carriers at 300 K", "program": "The DFT code and BoltzTraP2 26.3.1", "known_error": "We have no test on the edges of a gap that may lie between d levels, whose masses depend strongly on the functional."}, "notes": ["A carrier's mass is the harmonic mean over directions.", "The distance to the next band is the least at one k-point, among the states within 0.1 eV of the edge.", "Spin–orbit coupling on its heavy atoms can change the masses markedly.", "Coordinates of k are in the reciprocal axes of the conventional cell.", "The remaining notes are on the crystal's structure and ground state.", "r²SCAN puts the magnetic metals Cr, Fe and Co too low in energy beside many of their compounds, so one that has been made can seem unstable, most of all where that element is among its competing phases.", "In an intermetallic compound, boride, carbide or silicide of a transition metal, the gap in r²SCAN can be too wide as well as too narrow."], "caution": "Some of these results are doubtful; see the notes after them.", "values": {"electron_mass_mₑ": 0.31, "electron_masses_by_direction_mₑ": {"at 5° from c": 0.32, "across that direction": 0.3}, "electron_density_of_states_mass_mₑ": 0.7, "effective_density_of_conduction_states_at_300_K_per_cm3": 1.5e+19, "conduction_bottom_at": "Γ", "distance_to_the_next_conduction_band_eV": 0.0, "hole_mass_mₑ": 1.2, "hole_masses_by_direction_mₑ": {"along b": 0.99, "at 3° from a": 1.0, "at 3° from the normal to the ab plane": 2.1}, "hole_density_of_states_mass_mₑ": 2.4, "effective_density_of_valence_states_at_300_K_per_cm3": 9.5e+19, "valence_top_at": "Γ", "distance_to_the_next_valence_band_eV": 0.0}, "structure": {"cell": {"a": 7.45, "b": 4.292, "c": 14.236, "beta": 99.85}, "sites": [["Nb", "1a", 0, 0, 0], ["Nb", "1a", 0.2431, 0, 0.7512], ["Nb", "1a", 0.4915, 0, 0.5023], ["Nb", "1a", 0.7454, 0, 0.2426], ["Nb", "1b", 0.0027, 0.5, 0.503], ["Nb", "1b", 0.2442, 0.5, 0.243], ["Nb", "1b", 0.499, 0.5, 0.0032], ["Nb", "1b", 0.7554, 0.5, 0.7545], ["Co", "1a", 0.1848, 0, 0.5648], ["Co", "1a", 0.6858, 0, 0.0622], ["Co", "1a", 0.939, 0, 0.8156], ["Co", "1b", 0.1853, 0.5, 0.0608], ["Ir", "1a", 0.4317, 0, 0.3089], ["Ir", "1b", 0.4359, 0.5, 0.815], ["Ir", "1b", 0.6857, 0.5, 0.5658], ["Ir", "1b", 0.9347, 0.5, 0.3092], ["Sn", "1a", 0.1228, 0, 0.3807], ["Sn", "1a", 0.3697, 0, 0.1172], ["Sn", "1a", 0.6352, 0, 0.8799], ["Sn", "1a", 0.8835, 0, 0.6308], ["Sn", "1b", 0.1163, 0.5, 0.8782], ["Sn", "1b", 0.3624, 0.5, 0.6245], ["Sn", "1b", 0.6225, 0.5, 0.3754], ["Sn", "1b", 0.8713, 0.5, 0.1167]], "relaxed_in": "r²SCAN", "starting_structure": "a calculated one from the Open Quantum Materials Database"}, "ground_state": {"method": "r²SCAN", "program": "dft", "energy_above_hull_meV_per_atom": 20, "magnetic_order": "none"}, "notes_on_the_results": {"notes": ["HSE06 puts the conduction bottom at zone-boundary point k = (0.5, 0.5, −0.5), so the electrons' masses may differ from these.", "With spin–orbit coupling the conduction bottom is at the zone-boundary point k = (0.5, 0.5, −0.5), so the electrons' masses may differ from these."]}, "run_times": {"this_property": ["r²SCAN single point with band energies, 6 runs (24 atoms, 60 k-points): from 49 s (bands at 39 k-points) to 2.5 min (bands at 320 k-points) on 16 vCPUs (AMD EPYC), summing to 11 min.", "BoltzTraP2, band interpolation and Boltzmann transport (24 atoms, 15 bands, 804 irreducible k-points): 31 s on 4 vCPUs (AMD EPYC).", "Together these used 3.0 vCPU-hours."]}}